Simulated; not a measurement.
{"formula": "Y2Fe14B", "space_group": "P4_2/mnm", "property": "formation and cohesive energy", "units": {"formation energy": "eV per atom", "cohesive energy": "eV per atom"}, "notes": ["The measured volume is a single paper's, mostly at room temperature, and other papers' can differ from it by 1 or 2%.", "These energies are for 0 K, without zero-point motion, and without spin–orbit coupling unless their method names it.", "The starting structure is a measured one from the Crystallography Open Database, with 68 atoms in the primitive cell.", "Each ground state has the lowest of a few collinear magnetic orders, which needn't be the real crystal's.", "A method without structure_from relaxed the crystal itself. Its time sums all of its runs on this crystal, with any search of magnetic orders. A method with structure_from starts from that ground state, whose runs its time leaves out, and so does one with relaxed_again_from, which then relaxes the crystal by its own method. Runs on elements and free atoms, which many crystals share, are mostly left out too. Machines differ, so like runs' times can differ severalfold. K-points are counted before symmetry."], "calculated": {"the local density approximation": [{"method": "LDA", "program": "our DFT code", "notes": ["Its PAW files were made for PBE, and in tests two programs' LDA formation energies typically differed by 0.01 eV per atom, and by 0.02 in oxides."], "values": {"formation energy": -0.043}, "volume_above_measured_percent": -15.4, "magnetic_order": "antiferromagnetic, undecided", "vCPU_hours": 6292, "longest_run": "Our DFT code, LDA single point, with its SCF unconverged (68 atoms, 75 k-points, spin-polarised, light settings): 18 h on 16 vCPUs (Intel Xeon)"}], "GGAs": [{"method": "BLYP", "program": "our DFT code", "values": {"formation energy": -0.135}, "volume_above_measured_percent": 1.9, "magnetic_order": "ferromagnetic", "vCPU_hours": 284, "longest_run": "Our DFT code, BLYP single point, with its SCF unconverged (136 atoms, 18 k-points, spin-polarised, light settings): 2.8 h on 16 vCPUs (AMD EPYC)"}, {"method": "PBE", "program": "our DFT code", "values": {"formation energy": -0.11}, "volume_above_measured_percent": -1.8, "magnetic_order": "ferromagnetic", "vCPU_hours": 418, "longest_run": "Our DFT code, PBE single point, with its SCF unconverged (136 atoms, 18 k-points, spin-polarised, light settings): 3.0 h on 16 vCPUs (AMD EPYC)"}, {"method": "PBEsol", "program": "our DFT code", "values": {"formation energy": -0.074}, "volume_above_measured_percent": -8.4, "magnetic_order": "ferromagnetic", "vCPU_hours": 493, "longest_run": "Our DFT code, PBEsol single point (136 atoms, 18 k-points, spin-polarised, light settings): 6.9 h on 32 vCPUs (AMD EPYC)", "notes_on_the_results": {"notes": ["Its formation energy is from hcp Y (space group P6_3/mmc), hcp Fe (space group P6_3/mmc, antiferromagnetic in PBEsol, unlike the real metal; PBEsol puts this form 37 meV per atom lower than bcc Fe) and α-rhombohedral B (space group R-3m)."]}}, {"method": "revPBE", "program": "our DFT code", "values": {"formation energy": -0.117}, "volume_above_measured_percent": 0.7, "magnetic_order": "ferromagnetic", "vCPU_hours": 173, "longest_run": "Our DFT code, revPBE single point (68 atoms, 36 k-points, spin-polarised, light settings): 59 min on 16 vCPUs (Intel Xeon)"}, {"method": "RPBE", "program": "our DFT code", "values": {"formation energy": -0.119}, "volume_above_measured_percent": 1.6, "magnetic_order": "ferromagnetic", "vCPU_hours": 182, "longest_run": "Our DFT code, RPBE single point (68 atoms, 36 k-points, spin-polarised, light settings): 40 min on 32 vCPUs (AMD EPYC)"}], "GGAs with dispersion forces": [{"method": "PBE+D3", "program": "our DFT code", "values": {"formation energy": -0.104}, "volume_above_measured_percent": -4.8, "magnetic_order": "ferromagnetic", "vCPU_hours": 291, "longest_run": "Our DFT code, PBE+D3 single point (136 atoms, 18 k-points, spin-polarised, light settings): 2.8 h on 32 vCPUs (AMD EPYC)"}, {"method": "revPBE+D3", "program": "our DFT code", "values": {"formation energy": -0.1}, "volume_above_measured_percent": -5.0, "magnetic_order": "ferromagnetic", "vCPU_hours": 243, "longest_run": "Our DFT code, revPBE+D3 single point, with its SCF unconverged (136 atoms, 18 k-points, spin-polarised, light settings): 2.0 h on 16 vCPUs (AMD EPYC)"}], "meta-GGAs": [{"method": "MS2", "program": "VASP 6.6.1", "notes": ["In our tests on magnetic metals, MS2's runs in VASP on one structure settled in states up to 0.17 eV per atom apart."], "values": {"formation energy": -0.03}, "volume_above_measured_percent": -4.0, "magnetic_order": "ferromagnetic, undecided", "notes_on_the_results": {"notes": ["Its formation energy is from hcp Y (space group P6_3/mmc, ferromagnetic in MS2, unlike the real metal), ferromagnetic bcc Fe (space group Im-3m) and α-rhombohedral B (space group R-3m)."]}}, {"method": "r²SCAN", "program": "our DFT code", "values": {"formation energy": -0.089, "cohesive energy": 4.78}, "volume_above_measured_percent": -0.8, "magnetic_order": "ferromagnetic", "vCPU_hours": 848, "longest_run": "Our DFT code, r²SCAN relaxation, unfinished (136 atoms, 32 k-points, spin-polarised): 20 h on 32 vCPUs (AMD EPYC)", "notes_on_the_results": {"notes": ["Its formation energy is from hcp Y (space group P6_3/mmc, ferromagnetic in r²SCAN, unlike the real metal; the moments lower it by about 40 meV per atom), ferromagnetic bcc Fe (space group Im-3m) and α-rhombohedral B (space group R-3m)."]}}, {"method": "r²SCAN+D3", "program": "our DFT code", "values": {"formation energy": -0.09}, "volume_above_measured_percent": -2.0, "magnetic_order": "ferromagnetic", "vCPU_hours": 37, "longest_run": "Our DFT code, r²SCAN+D3 single point (68 atoms, 36 k-points, spin-polarised, light settings): 20 min on 32 vCPUs (AMD EPYC)", "notes_on_the_results": {"notes": ["Its formation energy is from hcp Y (space group P6_3/mmc, ferromagnetic in r²SCAN+D3, unlike the real metal; the moments lower it by about 40 meV per atom), ferromagnetic bcc Fe (space group Im-3m) and α-rhombohedral B (space group R-3m)."]}}, {"method": "r²SCAN+D4", "program": "our DFT code", "values": {"formation energy": -0.087}, "volume_above_measured_percent": -1.5, "magnetic_order": "ferromagnetic", "vCPU_hours": 57, "longest_run": "Our DFT code, r²SCAN+D4 single point (68 atoms, 36 k-points, spin-polarised, light settings): 28 min on 32 vCPUs (AMD EPYC)", "notes_on_the_results": {"notes": ["Its formation energy is from hcp Y (space group P6_3/mmc, ferromagnetic in r²SCAN+D4, unlike the real metal; the moments lower it by about 40 meV per atom), ferromagnetic bcc Fe (space group Im-3m) and α-rhombohedral B (space group R-3m)."]}}, {"method": "r²SCAN+rVV10", "program": "our DFT code", "values": {"formation energy": -0.087, "cohesive energy": 5.02}, "volume_above_measured_percent": -1.8, "magnetic_order": "ferromagnetic", "vCPU_hours": 36, "longest_run": "Our DFT code, r²SCAN+rVV10 single point (68 atoms, 36 k-points, spin-polarised, light settings): 17 min on 32 vCPUs (AMD EPYC)", "notes_on_the_results": {"notes": ["Its formation energy is from hcp Y (space group P6_3/mmc, ferromagnetic in r²SCAN+rVV10, unlike the real metal; the moments lower it by about 40 meV per atom), ferromagnetic bcc Fe (space group Im-3m) and α-rhombohedral B (space group R-3m)."]}}], "hybrid functionals": [{"method": "B3LYP", "program": "our DFT code", "values": {"formation energy": -0.094}, "volume_above_measured_percent": 5.6, "magnetic_order": "ferromagnetic, undecided", "vCPU_hours": 531, "longest_run": "Our DFT code, B3LYP relaxation (68 atoms, 4 k-points, spin-polarised, 7 steps): 7.8 h on 32 vCPUs (Intel Xeon)", "notes_on_the_results": {"notes": ["Its formation energy is from hcp Y (space group P6_3/mmc, antiferromagnetic in the lowest state that our search found in B3LYP, unlike the real metal), ferromagnetic bcc Fe (space group Im-3m) and α-rhombohedral B (space group R-3m)."]}}, {"method": "HSE06", "program": "our DFT code", "values": {"formation energy": -0.056}, "volume_above_measured_percent": 4.3, "magnetic_order": "ferrimagnetic, undecided", "vCPU_hours": 304, "longest_run": "Our DFT code, HSE06 relaxation (68 atoms, 4 k-points, spin-polarised, 7 steps): 3.0 h on 32 vCPUs (Intel Xeon)", "notes_on_the_results": {"notes": ["Its formation energy is from hcp Y (space group P6_3/mmc, ferromagnetic in the lowest state that our search found in HSE06, unlike the real metal; the moments lower it by about 50 meV per atom), ferromagnetic bcc Fe (space group Im-3m) and α-rhombohedral B (space group R-3m)."]}}, {"method": "HSE06+D3", "program": "our DFT code", "values": {"formation energy": -0.058}, "volume_above_measured_percent": 0.3, "magnetic_order": "ferromagnetic, undecided", "vCPU_hours": 156, "longest_run": "Our DFT code, HSE06+D3 relaxation (68 atoms, 4 k-points, spin-polarised, 6 steps): 2.3 h on 32 vCPUs (Intel Xeon)", "notes_on_the_results": {"notes": ["Its formation energy is from hcp Y (space group P6_3/mmc, antiferromagnetic in the lowest state that our search found in HSE06+D3, unlike the real metal), ferromagnetic bcc Fe (space group Im-3m) and α-rhombohedral B (space group R-3m)."]}}, {"method": "HSEsol", "program": "our DFT code", "values": {"formation energy": -0.053}, "volume_above_measured_percent": 0.5, "magnetic_order": "ferromagnetic, undecided", "vCPU_hours": 351, "longest_run": "Our DFT code, HSEsol relaxation (68 atoms, 4 k-points, spin-polarised, 6 steps): 3.7 h on 32 vCPUs (AMD EPYC)", "notes_on_the_results": {"notes": ["Its formation energy is from hcp Y (space group P6_3/mmc, ferromagnetic in the lowest state that our search found in HSEsol, unlike the real metal), ferromagnetic bcc Fe (space group Im-3m) and α-rhombohedral B (space group R-3m)."]}}, {"method": "PBE0", "program": "our DFT code", "values": {"formation energy": -0.067}, "volume_above_measured_percent": 3.9, "magnetic_order": "ferromagnetic, undecided", "vCPU_hours": 421, "longest_run": "Our DFT code, PBE0 relaxation (68 atoms, 4 k-points, spin-polarised, 6 steps): 4.7 h on 32 vCPUs (Intel Xeon)", "notes_on_the_results": {"notes": ["Its formation energy is from hcp Y (space group P6_3/mmc, ferromagnetic in the lowest state that our search found in PBE0, unlike the real metal), ferromagnetic bcc Fe (space group Im-3m) and α-rhombohedral B (space group R-3m)."]}}, {"method": "r²SCAN0", "program": "our DFT code", "values": {"formation energy": -0.067}, "volume_above_measured_percent": 4.5, "magnetic_order": "ferrimagnetic, undecided", "vCPU_hours": 613, "longest_run": "Our DFT code, r²SCAN0 relaxation (68 atoms, 4 k-points, spin-polarised, 9 steps): 6.2 h on 32 vCPUs (AMD EPYC)", "notes_on_the_results": {"notes": ["Its formation energy is from hcp Y (space group P6_3/mmc, antiferromagnetic in the lowest state that our search found in r²SCAN0, unlike the real metal), ferromagnetic bcc Fe (space group Im-3m) and α-rhombohedral B (space group R-3m)."]}}, {"method": "r²SCANh", "program": "our DFT code", "values": {"formation energy": -0.061}, "volume_above_measured_percent": 1.8, "magnetic_order": "ferromagnetic, undecided", "vCPU_hours": 325, "longest_run": "Our DFT code, r²SCANh relaxation (68 atoms, 4 k-points, spin-polarised, 6 steps): 3.1 h on 32 vCPUs (Intel Xeon)", "notes_on_the_results": {"notes": ["Its formation energy is from hcp Y (space group P6_3/mmc, ferromagnetic in the lowest state that our search found in r²SCANh, unlike the real metal; the moments lower it by about 75 meV per atom), ferromagnetic bcc Fe (space group Im-3m) and α-rhombohedral B (space group R-3m)."]}}]}, "without_a_value": [{"methods": ["AM05 in VASP"], "why": "Our set-up doesn't run it."}, {"methods": ["BEEF-vdW in VASP", "vdW-DF2 in VASP", "rev-vdW-DF2 in VASP", "optB86b-vdW in VASP", "vdW-DF-cx in VASP", "vdW-DF3-opt2 in VASP", "rVV10 in VASP", "LAK in VASP", "r²SCAN in VASP", "revTPSS in VASP"], "why": "It gave no result. It was stopped before it finished."}, {"methods": ["optB88-vdW in VASP"], "why": "Our set-up doesn't run it."}, {"methods": ["PBE+U in our DFT code"], "why": "Our set-up doesn't run it: PBE+U's Hubbard U and elements' energies were fitted to oxides, and don't hold in an alloy."}, {"methods": ["SCAN in VASP"], "why": "Our set-up doesn't run it."}, {"methods": ["OFR2 in VASP"], "why": "Our set-up doesn't run it."}]}